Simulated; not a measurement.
{"series": "Zr on Nb's site in different crystals", "what_changes": "the host, in order of its band gap", "about": "These values are gathered from the members' own records, and the series may have further members that aren't given here. A pair of members is compared in the methods that have both. The methods disagree on it if two put it in opposite orders, each by more than any stated margin, and it's otherwise too close to tell if one is within that margin. Signs are counted likewise. A percentage is null where the mean size is within the margin. Agreement between methods doesn't show that they're right.", "quantities": [{"quantity": "the donor level, at which it stops being positive, in eV below the conduction-band bottom", "methods_and_checks": ["Each member is one guest atom in a supercell at one k-point, corrected for the cell's size, and usually by a larger cell in r²SCAN, which in narrow gaps has four. With VASP its structures were searched for in PBEsol and relaxed in r²SCAN, with rVV10 where that is named. The hybrids HSE06 and DD-RSH-CAM, in our DFT code, start mainly from those and from each other's, and r²SCAN's levels are set against HSE06's band edges, so the three aren't independent. Spin–orbit coupling is left out. Where an element has several sites, members may be on different ones. A value that isn't settled is left out, and the members' own records have further doubts. On 104 measured levels r²SCAN was 14% of the gap off on average, which passed our mark. It missed on 3d metals on a site and in Ge. On 105 measured levels HSE06 was 13% of the gap off on average, which passed our mark. It missed on 3d metals on a site, on interstitials and in Ge. On 98 measured levels DD-RSH-CAM was 16% of the gap off on average, which passed our mark. It missed on 3d metals on a site, on interstitials, in Ge, on single acceptors, on interstitial hydrogen and on 3d metals. The tests of the method as it's run here weren't blind: the calculation, and our rules for which values count, were refined after results on those cases had been seen, though nothing was fitted to them. In earlier blind tests against measurement, all three passed our mark on hydrogen and missed it on single donors, and r²SCAN passed it on 3d metals and missed it on single acceptors. A level in the gap is never negative, so the tally of signs says nothing here."], "members": [{"member": "Nb2O5 (C2/c)", "note": "It is (+1/−1) in r²SCAN and HSE06.", "r²SCAN": 2.96, "HSE06": 2.99, "DD-RSH-CAM": 3.24}, {"member": "LiNbO3 (R3c)", "note": "It is (+1/−1) in r²SCAN and HSE06. It is (+3/−1) in DD-RSH-CAM.", "r²SCAN": 3.86, "HSE06": 3.85, "DD-RSH-CAM": 4.19}], "agreement": {"margin": 0.05, "all methods": {"on_each_member's_sign": {"agree": 2, "disagree": 0}, "on_each_pair's_order": {"agree": 1, "disagree": 0}}, "HSE06 against r²SCAN": {"on_each_member's_sign": {"agree": 2, "disagree": 0}, "on_each_pair's_order": {"agree": 1, "disagree": 0}, "mean_difference": 0.01, "mean_absolute_difference_as_percent_of_the_mean_size": 0.6, "mean_absolute_difference_in_changes_between_members_as_percent_of_their_mean_size": 4.4}, "DD-RSH-CAM against r²SCAN": {"on_each_member's_sign": {"agree": 2, "disagree": 0}, "on_each_pair's_order": {"agree": 1, "disagree": 0}, "mean_difference": 0.305, "mean_absolute_difference_as_percent_of_the_mean_size": 8.9, "mean_absolute_difference_in_changes_between_members_as_percent_of_their_mean_size": 5.6}}}, {"quantity": "the acceptor level, at which it turns negative, in eV above the valence-band top", "methods_and_checks": ["Each member is one guest atom in a supercell at one k-point, corrected for the cell's size, and usually by a larger cell in r²SCAN, which in narrow gaps has four. With VASP its structures were searched for in PBEsol and relaxed in r²SCAN, with rVV10 where that is named. The hybrids HSE06 and DD-RSH-CAM, in our DFT code, start mainly from those and from each other's, and r²SCAN's levels are set against HSE06's band edges, so the three aren't independent. Spin–orbit coupling is left out. Where an element has several sites, members may be on different ones. A value that isn't settled is left out, and the members' own records have further doubts. On 104 measured levels r²SCAN was 14% of the gap off on average, which passed our mark. It missed on 3d metals on a site and in Ge. On 105 measured levels HSE06 was 13% of the gap off on average, which passed our mark. It missed on 3d metals on a site, on interstitials and in Ge. On 98 measured levels DD-RSH-CAM was 16% of the gap off on average, which passed our mark. It missed on 3d metals on a site, on interstitials, in Ge, on single acceptors, on interstitial hydrogen and on 3d metals. The tests of the method as it's run here weren't blind: the calculation, and our rules for which values count, were refined after results on those cases had been seen, though nothing was fitted to them. In earlier blind tests against measurement, all three passed our mark on hydrogen and missed it on single donors, and r²SCAN passed it on 3d metals and missed it on single acceptors. A level in the gap is never negative, so the tally of signs says nothing here."], "members": [{"member": "Nb2O5 (C2/c)", "note": "It is (+1/−1) in r²SCAN and HSE06.", "r²SCAN": 1.1, "HSE06": 1.09, "DD-RSH-CAM": 1.67}, {"member": "LiNbO3 (R3c)", "note": "It is (+1/−1) in r²SCAN and HSE06. It is (+3/−1) in DD-RSH-CAM.", "r²SCAN": 1.17, "HSE06": 1.28, "DD-RSH-CAM": 2.01}], "agreement": {"margin": 0.05, "all methods": {"on_each_member's_sign": {"agree": 2, "disagree": 0}, "on_each_pair's_order": {"agree": 1, "disagree": 0}}, "HSE06 against r²SCAN": {"on_each_member's_sign": {"agree": 2, "disagree": 0}, "on_each_pair's_order": {"agree": 1, "disagree": 0}, "mean_difference": 0.05, "mean_absolute_difference_as_percent_of_the_mean_size": 5.3, "mean_absolute_difference_in_changes_between_members_as_percent_of_their_mean_size": 171.4}, "DD-RSH-CAM against r²SCAN": {"on_each_member's_sign": {"agree": 2, "disagree": 0}, "on_each_pair's_order": {"agree": 1, "disagree": 0}, "mean_difference": 0.705, "mean_absolute_difference_as_percent_of_the_mean_size": 62.1, "mean_absolute_difference_in_changes_between_members_as_percent_of_their_mean_size": 385.7}}}, {"quantity": "formation energy from the elements at 0 K, with the Fermi level in mid-gap, in eV", "methods_and_checks": ["The guest comes from its element at 0 K, and any atom that it replaces returns to its own, so no compound limits their chemical potentials. The Fermi level is in the middle of HSE06's gap, and each method has its own lowest charge there. The elements have r²SCAN's structures and magnetic orders in each method, but for weak moments and moves worth under 0.05 eV, and any change that r²SCAN found in a larger supercell is added in each. Unless it's noted otherwise, the r²SCAN and rev-vdW-DF2 values are VASP's, shifted by our DFT code's difference from it on single points in r²SCAN. The HSE06 value comes from the same code and supercells as its levels, with no dispersion forces. The rev-vdW-DF2 value comes from single points in VASP on r²SCAN's structures and spins, at each charge within 0.5 eV of the lowest in r²SCAN. HSE06's and rev-vdW-DF2's formation energies haven't been checked against measurements."], "members": [{"member": "Nb2O5 (C2/c)", "note": "HSE06's value rests on elemental Nb and Zr, and a hybrid is poorly suited to a metal with partly filled d bands. The shift of VASP's values is 0.51 eV upwards.", "r²SCAN": -0.62, "HSE06": -0.68, "rev-vdW-DF2": -0.6}, {"member": "LiNbO3 (R3c)", "note": "HSE06's value rests on elemental Nb and Zr, and a hybrid is poorly suited to a metal with partly filled d bands. The shift of VASP's values is 0.60 eV upwards.", "r²SCAN": -0.58, "HSE06": -0.63, "rev-vdW-DF2": -0.55}], "agreement": {"margin": 0.1, "all methods": {"on_each_member's_sign": {"agree": 2, "disagree": 0}, "on_each_pair's_order": {"agree": 0, "disagree": 0, "too_close_to_tell": 1}}, "HSE06 against r²SCAN": {"on_each_member's_sign": {"agree": 2, "disagree": 0}, "on_each_pair's_order": {"agree": 0, "disagree": 0, "too_close_to_tell": 1}, "mean_difference": -0.055, "mean_absolute_difference_as_percent_of_the_mean_size": 9.2, "mean_absolute_difference_in_changes_between_members_as_percent_of_their_mean_size": null}, "rev-vdW-DF2 against r²SCAN": {"on_each_member's_sign": {"agree": 2, "disagree": 0}, "on_each_pair's_order": {"agree": 0, "disagree": 0, "too_close_to_tell": 1}, "mean_difference": 0.025, "mean_absolute_difference_as_percent_of_the_mean_size": 4.2, "mean_absolute_difference_in_changes_between_members_as_percent_of_their_mean_size": null}}}]}